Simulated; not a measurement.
{"formula": "Ag2O", "space_group": "Pn-3m", "property": "shifts of the vibrations at Γ with pressure", "method": {"name": "harmonic modes at Γ, from force constants by perturbation theory in r²SCAN, in cells with 1% less and more volume, with the shape and atoms relaxed", "program": "The DFT code, with our own scripts for the modes and their slopes", "known_error": "In our tests on 14 insulators without moments, half of 62 measured slopes, all under 10 cm⁻¹ per GPa, were met within 0.4, and nine in ten within 1.1."}, "notes": ["A Grüneisen parameter is −d ln ν/d ln V, and a slope is that times the frequency over the bulk modulus, both at zero pressure and 0 K.", "Under 50 cm⁻¹ neither a Grüneisen parameter nor a slope counts as a value, since a small error in the forces can change them much.", "In our tests, two codes' Grüneisen parameters differed by up to 0.15 for lines above 170 cm⁻¹, and mostly by up to 0.4 for those from 90 to 150, and none under 90 was compared. For a line near 90 cm⁻¹ that pressure softens fast, they were −5.9 and −4.4.", "Polar modes are taken at their transverse frequencies.", "Wavevectors q are in the reciprocal axes of the conventional cell.", "The remaining notes are on the crystal's structure and ground state.", "r²SCAN puts Cu's and Ag's filled d levels too high, so such a compound's gap is typically 0.8 to 1.5 eV too narrow, and can close."], "caution": "Some of these results are doubtful; see the notes after them.", "structure": {"origin_choice": 2, "cell": {"a": 4.757}, "sites": [["Ag", "4b", 0, 0, 0], ["O", "2a", 0.25, 0.25, 0.25]], "relaxed_in": "r²SCAN", "starting_structure": "a measured one from the Crystallography Open Database"}, "values": {"highest_mode_slope_cm-1_per_GPa": 11.1, "highest_mode_gruneisen_parameter": 1.68, "least_gruneisen_parameter_of_modes_from_50_cm-1": -0.6, "modes": [{"frequency_cm-1": 45, "symmetry": "T2u", "allowed_in": "neither Raman nor infrared", "gruneisen_parameter": null, "slope_cm-1_per_GPa": null, "kinetic_energy_and_motion": "Ag 100%"}, {"frequency_cm-1": 64, "symmetry": "Eu", "allowed_in": "neither Raman nor infrared", "gruneisen_parameter": 1.8, "slope_cm-1_per_GPa": 1.4, "kinetic_energy_and_motion": "Ag 100%"}, {"frequency_cm-1": 94, "symmetry": "T1u", "allowed_in": "infrared", "gruneisen_parameter": -0.6, "slope_cm-1_per_GPa": -0.7, "kinetic_energy_and_motion": "Ag 91%"}, {"frequency_cm-1": 255, "symmetry": "A2u", "allowed_in": "neither Raman nor infrared", "gruneisen_parameter": 1.74, "slope_cm-1_per_GPa": 5.4, "kinetic_energy_and_motion": "Ag 100%"}, {"frequency_cm-1": 436, "symmetry": "T2g", "allowed_in": "Raman", "gruneisen_parameter": 1.7, "slope_cm-1_per_GPa": 9.0, "kinetic_energy_and_motion": "O 100%; stretches Ag–O"}, {"frequency_cm-1": 549, "symmetry": "T1u", "allowed_in": "infrared", "gruneisen_parameter": 1.68, "slope_cm-1_per_GPa": 11.1, "kinetic_energy_and_motion": "O 84%, Ag 16%; stretches Ag–O"}], "bulk_modulus_GPa": 83}, "measured": ["The measured highest infrared-active phonon that isn't an LO mode is 540 cm⁻¹, at 300 K, by infrared absorption, on a powder in polyethylene (Lan et al., arXiv:1402.3603, 2014).", "A measured frequency includes anharmonicity, which a harmonic one leaves out, and a mode that the measurement doesn't see can lie higher."], "ground_state": {"method": "r²SCAN", "program": "dft", "energy_above_hull_meV_per_atom": 0, "magnetic_order": "none"}, "notes_on_the_results": {"notes": ["Its harmonic spectrum, by frozen waves, leaves it unsettled whether any mode is imaginary. The lowest came out at 6i cm⁻¹ at q = (2/5, 0, 0)."]}, "run_times": {"this_property": ["r²SCAN relaxation in a fixed cell, 3 runs (6 atoms, 500 k-points, 1 step): 8 s each on 4 vCPUs (Intel Xeon), summing to 24 s.", "r²SCAN DFPT Γ-point phonons with their ground state, 4 runs (6 atoms): from 17 s (500 k-points) to 28 s (1,372 k-points) on 16 vCPUs (AMD EPYC), summing to 96 s.", "Together these used 27 vCPU-minutes."]}}